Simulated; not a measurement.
{"formula": "K2PdO3", "space_group": "P6_3/mcm", "property": "band gap", "method": {"name": "HSE06, without phonons or spin–orbit coupling, but for the values that name the coupling", "program": "dft", "known_error": "We have no test on such crystals, and in our tests on nine compounds of Pd, Pt or Ir without moments, none an oxide, fluoride or chloride, HSE06 missed the measured gap by 0.3 eV on average, either way."}, "notes": ["If this gap lies between the filled and the empty d levels of Pd, excitations within that shell can absorb light far below it."], "values": {"band_gap_eV": 3.36, "gap_type": "indirect", "valence_top_at": "M", "conduction_bottom_at": "L", "least_direct_gap_eV": 3.46, "least_direct_gap_at": "M", "band_gap_with_spin_orbit_eV": 3.34}, "structure": {"cell": {"a": 5.974, "c": 5.663}, "sites": [["K", "4d", "1/3", "2/3", 0], ["Pd", "2b", 0, 0, 0], ["O", "6g", 0.2474, 0, 0.25]], "relaxed_in": "r²SCAN", "starting_structure": "a calculated one from the Alexandria database"}, "ground_state": {"method": "r²SCAN", "program": "dft", "energy_above_hull_meV_per_atom": 0, "band_gap_eV": 1.92, "magnetic_order": "none"}, "notes_on_the_results": {"notes": ["The gap with spin–orbit coupling is HSE06's, less the 0.02 eV that the coupling takes from the gap in r²SCAN on this structure."]}, "run_times": {"this_property": ["HSE06 single point with band energies (12 atoms, 4×4×4 k-mesh, bands at 2 k-points): 21 s on 16 vCPUs (Intel Xeon).", "r²SCAN+SOC single point with band energies (12 atoms, 4×4×4 k-mesh, with a search for the band edges over many further k-points): 6 s on 16 vCPUs (AMD EPYC).", "Together these used 7.2 vCPU-minutes.", "Of these, the runs added for a study of the band edges with spin–orbit coupling (methods run: r²SCAN+SOC) used 96 vCPU-seconds.", "A calculation may also rest on runs that weren't added for it."]}}